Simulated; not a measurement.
{"formula": "In2WO6", "space_group": "P4_2/mnm", "property": "spin–orbit splittings at the band edges", "method": {"name": "r²SCAN with spin–orbit coupling", "program": "dft", "known_error": "In our tests on 11 semiconductors with no atom heavier than tellurium, r²SCAN's split-off energies were typically 5% under the measured ones (in Carrier and Wei, arXiv:cond-mat/0403409), while its gaps are usually too narrow, and its spin splittings have had only one test against measurement (Sakano et al., arXiv:1205.3005)."}, "notes": ["The bands, and so the gap, were made self-consistent with spin–orbit coupling, with no atom moved.", "The crystal has an inversion, which with time reversal keeps every level twofold, so no band's spins are split.", "The remaining notes are on the crystal's structure and ground state.", "The gap in r²SCAN is typically 20 to 30% too narrow, by our tests."], "structure": {"cell": {"a": 4.817, "c": 9.561}, "sites": [["In", "4e", 0, 0, 0.3355], ["W", "2a", 0, 0, 0], ["O", "4f", 0.2829, 0.2829, 0], ["O", "8j", 0.3117, 0.3117, 0.3504]], "relaxed_in": "r²SCAN", "starting_structure": "a calculated one from the Alexandria database"}, "values": {"r²SCAN_gap_without_the_coupling_eV": 2.04, "r²SCAN_gap_with_the_coupling_eV": 2.03, "valence_top_at": "Γ", "conduction_bottom_at": "Γ", "valence_spin_splitting_meV": 0, "valence_spin_splitting_coefficient_α_eV_Å": 0, "conduction_spin_splitting_meV": 0, "conduction_spin_splitting_coefficient_α_eV_Å": 0}, "ground_state": {"method": "r²SCAN", "program": "dft", "energy_above_hull_meV_per_atom": 23, "magnetic_order": "none"}, "notes_on_the_results": {"notes": ["Without the coupling, neither edge is a threefold level that lies clear of the other bands, so no split-off energy is given.", "The remaining notes are on the crystal's structure and ground state.", "The crystal lies 23 meV per atom above another structure of this formula, one built by analogy with a form of Fe₂WO₆, in space group Pbcn."]}, "run_times": {"this_property": ["r²SCAN+SOC single point with band energies (18 atoms, 75 k-points, with a search for the band edges over many further k-points): 10 s on 16 vCPUs (AMD EPYC)."]}}